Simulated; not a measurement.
{"material": "Er₃Si₅ on diamond(001)", "family": "contacts to diamond", "design": {"semiconductor": "diamond", "face": "(001)", "contact": "Er3Si5", "termination": null}, "name": "Er₃Si₅ on diamond(001)", "semiconductor": "diamond", "semiconductor_face": "(001)", "contact": "Er3Si5", "contact_structure": "AlB₂ type with ordered vacancies", "contact_space_group": "P-62m", "spin": "none, so any magnetic order is left out", "terminating_element": null, "segregated_element": null, "method": "Periodic cells of alternating semiconductor and contact, each with two interfaces and its own orientation of the contact, which takes the strain. The learned potential PET-MAD chose each cell's endings and arrangement. Our DFT code then relaxed all but the semiconductor's middle in r²SCAN (PAW, 480 eV). A barrier joins r²SCAN's Fermi level to the bulk's HSE06 band edges through the electrostatic potential in that middle, with spin–orbit coupling in the valence edge. It and the interface energy are means of the cell's two interfaces. The interface energy is against the bulk semiconductor and the strained contact, whose strain energy is the learned potential's, at the chemical potentials given, which are in the middle of any range that is left free, and against the pure element for any added atoms. That with no reservoir has each cell at the potentials that favour it least, of those that the two crystals allow. A relaxation has settled once its forces are under 0.12 eV/Å and the next step promises under 0.03 eV, or once they are under 0.35 eV/Å and two steps have gained under 0.03 eV.", "check_against_measurements": {"summary": "This method failed its comparison with measurements on such contacts. Against published hole barriers of 38 contacts on bare or terminated diamond, it was 0.62 eV off (root mean square), and 0.31 eV too high on average. The difference between two contacts or terminations was 0.66 eV off, which ties with the 0.67 eV of predicting none. Compounds and interface energies are unchecked. That comparison came before terminated faces were made to keep their order, and a rerun of most of those cases was no better. The calculated gap is 5.30 eV, against a measured 5.47 (as quoted by Baumann and Nemanich, Journal of Applied Physics 83, 2072, 1998). So these values are this method's, and aren't known to be a real contact's.", "properties": {}}, "known_limit": "Where our DFT code holds a lanthanide's 4f shell in the core, it uses pslibrary's PAW files with an added f projector. That projector was set by agreement with VASP, so a repeat in VASP isn't wholly independent.", "notes": ["with one cell, the barrier is that of the arrangement found, and another search could give a different one", "the 4f electrons of Er are held in the core, as for a trivalent atom", "every interface is clean and at 0 K; the search lets the outer 3 to 4 Å of each crystal mix, which for a reactive metal can take up most or all of the contact, as that may be only 11 Å thick", "the search is short and can miss the lowest arrangement, and the barriers have no image lowering or band bending", "the k-mesh is shifted to leave out the zone's centre, so states at a band's very edge aren't sampled; a negative barrier means that the Fermi level lies in the band, and its size is rough", "VASP supplied the band edges' small steps from the k-mesh to the true extrema, and the spin–orbit shift", "the learned potential was given Y in place of Er"], "electron_barrier_eV": 4.31, "hole_barrier_eV": 0.99, "hse06_band_gap_eV": 5.3, "interface_energy_J_per_m2": 3.58, "interface_energy_with_no_reservoir_J_per_m2": 3.82, "values_are": "means over the cells", "cells_without_a_result": 0, "barrier_standard_error_eV": 0.14, "barrier_standard_error_is": "from the 0.14 eV by which such a contact's cells usually scatter", "chemical_potentials_against_the_elements_eV": {"C": 0.0, "Er": -0.93, "Si": -0.56}, "cells": [{"contact_face": "(11-21)", "contact_strains_percent": [1.7, -5.5], "area_angstrom2": 57.1, "formula": "C180Er15Si22", "electron_barrier_eV": 4.31, "hole_barrier_eV": 0.99, "interface_energy_J_per_m2": 3.58, "k_mesh": [4, 4, 1], "largest_force_eV_per_angstrom": 0.33, "relaxation_settled": true, "thickest_mixed_layer_angstrom": 0.0, "contact_atoms": 37, "contact_atoms_over_3.6_angstrom_from_the_semiconductors": 23, "structure_from_the_learned_potential": {"lattice_angstrom": [[7.553, 0.0, 0.0], [0.0, 7.553, 0.0], [-3.605, -1.926, 30.741]], "species": ["Si", "Si", "Er", "Er", "Er", "Si", "Si", "Er", "Si", "Er", "Er", "Si", "Si", "C", "C", "C", "C", "C", "C", "C", "C", "C", "C", "C", "C", "C", "C", "C", "C", "C", "C", "C", "C", "C", "C", "C", "C", "C", "C", "C", "C", "C", "C", "C", "C", "C", "C", "C", "C", "C", "C", "C", "C", "C", "C", "C", "C", "C", "C", "C", "C", "C", "C", "C", "C", "C", "C", "C", "C", "C", "C", "C", "C", "C", "C", "C", "C", "C", "C", "C", "C", "C", "C", "C", "C", "C", "C", "C", "C", "C", "C", "C", "C", "C", "C", "C", "C", "C", "C", "C", "C", "C", "C", "C", "C", "C", "C", "C", "C", "C", "C", "C", "C", "C", "C", "C", "C", "C", "C", "C", "C", "C", "C", "C", "C", "C", "C", "C", "C", "C", "C", "C", "C", "C", "C", "C", "C", "C", "C", "C", "C", "C", "C", "C", "C", "C", "C", "C", "C", "C", "C", "C", "C", "C", "C", "C", "C", "C", "C", "C", "C", "C", "C", "C", "C", "C", "C", "C", "C", "C", "C", "C", "C", "C", "C", "C", "C", "C", "C", "C", "C", "C", "C", "C", "C", "C", "C", "C", "C", "C", "C", "C", "C", "Si", "Si", "Si", "Er", "Er", "Er", "Si", "Si", "Si", "Er", "Si", "Er", "Er", "Si", "Si", "Si", "Si", "Si", "Er", "Er", "Er", "Si", "Si", "Si"], "cartesian_positions_angstrom": [[0.263, 0.594, -13.549], [5.772, 2.623, -13.363], [4.975, 7.361, -13.19], [7.516, 4.991, -13.154], [2.521, 2.398, -13.043], [2.188, 7.088, -12.626], [4.624, 4.575, -12.586], [0.047, 0.13, -10.736], [0.205, 3.461, -10.657], [2.483, 5.037, -10.468], [5.15, 2.481, -10.406], [5.17, 6.53, -10.236], [2.342, 1.594, -10.178], [3.805, 6.31, -8.972], [3.786, 3.755, -8.952], [3.72, 1.268, -8.941], [0.828, 6.305, -8.868], [6.682, 6.3, -8.827], [6.759, 3.762, -8.819], [0.806, 3.754, -8.806], [6.746, 1.262, -8.804], [0.889, 1.255, -8.762], [3.772, 5.019, -8.134], [3.756, 0.007, -8.122], [3.787, 2.536, -8.086], [1.153, 5.05, -8.034], [6.381, 5.031, -8.026], [6.407, 2.506, -7.997], [1.166, 7.534, -7.98], [6.398, 0.015, -7.976], [1.174, 2.521, -7.961], [5.064, 5.021, -7.184], [2.487, 5.048, -7.18], [5.058, 0.014, -7.177], [2.489, 7.543, -7.163], [2.49, 2.532, -7.139], [5.073, 2.509, -7.156], [7.546, 5.038, -7.023], [0.005, 7.547, -6.99], [0.01, 2.521, -6.984], [2.505, 6.291, -6.267], [5.034, 6.294, -6.277], [5.049, 1.255, -6.263], [2.506, 3.792, -6.264], [5.049, 3.772, -6.268], [2.516, 1.262, -6.252], [7.558, 6.288, -6.159], [0.0, 3.785, -6.154], [-0.002, 1.258, -6.146], [3.77, 6.289, -5.372], [3.787, 1.265, -5.368], [3.777, 3.781, -5.372], [6.282, 3.783, -5.318], [6.28, 6.29, -5.331], [1.273, 6.288, -5.315], [6.279, 1.254, -5.312], [1.27, 1.259, -5.317], [1.273, 3.78, -5.316], [3.776, 2.521, -4.466], [3.78, 7.557, -4.473], [3.781, 5.034, -4.466], [6.28, 7.544, -4.439], [1.272, 2.516, -4.436], [1.27, 7.556, -4.44], [6.283, 2.519, -4.439], [6.28, 5.04, -4.438], [1.269, 5.032, -4.434], [0.0, 0.0, -3.561], [0.0, 2.518, -3.561], [0.0, 5.036, -3.561], [2.518, 0.0, -3.561], [2.518, 2.518, -3.561], [2.518, 5.036, -3.561], [5.036, 0.0, -3.561], [5.036, 2.518, -3.561], [5.036, 5.036, -3.561], [0.0, 1.259, -2.67], [0.0, 3.777, -2.67], [0.0, 6.294, -2.67], [2.518, 1.259, -2.67], [2.518, 3.777, -2.67], [2.518, 6.294, -2.67], [5.036, 1.259, -2.67], [5.036, 3.777, -2.67], [5.036, 6.294, -2.67], [1.259, 6.294, -1.78], [1.259, 1.259, -1.78], [1.259, 3.777, -1.78], [3.777, 6.294, -1.78], [3.777, 1.259, -1.78], [3.777, 3.777, -1.78], [6.294, 6.294, -1.78], [6.294, 1.259, -1.78], [6.294, 3.777, -1.78], [1.259, 7.553, -0.89], [1.259, 2.518, -0.89], [1.259, 5.036, -0.89], [3.777, 7.553, -0.89], [3.777, 2.518, -0.89], [3.777, 5.036, -0.89], [6.294, 7.553, -0.89], [6.294, 2.518, -0.89], [6.294, 5.036, -0.89], [2.518, 5.036, 0.0], [2.518, 0.0, 0.0], [2.518, 2.518, 0.0], [5.036, 5.036, 0.0], [5.036, 0.0, 0.0], [5.036, 2.518, 0.0], [7.553, 5.036, 0.0], [7.553, 0.0, 0.0], [7.553, 2.518, 0.0], [2.518, 6.294, 0.89], [2.518, 1.259, 0.89], [2.518, 3.777, 0.89], [5.036, 6.294, 0.89], [5.036, 1.259, 0.89], [5.036, 3.777, 0.89], [7.553, 6.294, 0.89], [7.553, 1.259, 0.89], [7.553, 3.777, 0.89], [3.777, 3.777, 1.78], [3.777, 6.294, 1.78], [3.777, 1.259, 1.78], [6.294, 3.777, 1.78], [6.294, 6.294, 1.78], [6.294, 1.259, 1.78], [1.259, 3.777, 1.78], [1.259, 6.294, 1.78], [1.259, 1.259, 1.78], [3.777, 5.036, 2.67], [3.777, 7.553, 2.67], [3.777, 2.518, 2.67], [6.294, 5.036, 2.67], [6.294, 7.553, 2.67], [6.294, 2.518, 2.67], [1.259, 5.036, 2.67], [1.259, 7.553, 2.67], [1.259, 2.518, 2.67], [5.036, 2.518, 3.561], [5.036, 5.036, 3.561], [5.036, 0.0, 3.561], [7.553, 2.518, 3.561], [7.553, 5.036, 3.561], [7.553, 0.0, 3.561], [2.518, 2.518, 3.561], [2.518, 5.036, 3.561], [2.518, 0.0, 3.561], [0.002, 1.259, 4.433], [0.005, 3.778, 4.431], [7.548, 6.293, 4.437], [5.032, 3.775, 4.443], [5.031, 1.27, 4.446], [5.028, 6.287, 4.448], [2.515, 1.253, 4.461], [2.524, 6.3, 4.462], [2.507, 3.777, 4.463], [6.297, 1.273, 5.303], [6.298, 3.775, 5.298], [6.289, 6.281, 5.306], [1.254, 6.309, 5.335], [1.252, 1.233, 5.344], [1.244, 3.783, 5.346], [3.776, 1.273, 5.369], [3.781, 6.286, 5.386], [3.776, 3.753, 5.362], [6.294, 0.006, 6.131], [6.306, 2.563, 6.19], [6.304, 4.992, 6.184], [1.235, 2.474, 6.2], [1.248, 5.096, 6.216], [1.242, 7.529, 6.272], [3.773, 4.997, 6.272], [3.808, 0.021, 6.274], [3.764, 2.52, 6.297], [7.548, 2.508, 7.101], [5.125, 0.018, 7.113], [7.534, 5.049, 7.108], [7.464, 7.538, 7.102], [5.098, 5.011, 7.14], [5.091, 2.539, 7.172], [2.459, 5.03, 7.174], [2.43, 2.494, 7.193], [2.549, 7.541, 7.219], [5.449, 6.295, 7.918], [7.224, 1.259, 7.926], [0.329, 3.771, 7.931], [7.109, 6.298, 7.955], [5.418, 1.279, 7.954], [2.055, 3.774, 7.984], [5.137, 3.809, 8.05], [2.458, 1.233, 8.056], [2.571, 6.282, 8.061], [3.966, 5.982, 9.339], [6.472, 3.602, 9.408], [1.158, 1.044, 9.362], [3.669, 2.652, 9.553], [1.157, 5.33, 9.673], [6.159, 0.178, 9.862], [6.245, 5.238, 11.341], [1.162, 2.662, 11.214], [3.754, 0.24, 11.48], [6.003, 2.55, 12.303], [0.588, 4.559, 12.596], [3.536, 5.046, 12.354], [0.955, 0.058, 12.42], [5.679, 7.17, 12.757], [3.043, 2.205, 12.631], [1.51, 5.678, 14.443], [6.431, 1.113, 14.758], [4.489, 3.003, 14.667], [3.664, 0.251, 14.811], [1.313, 2.812, 15.008], [6.247, 5.402, 15.01], [3.424, 4.901, 15.426], [0.794, 7.564, 15.536], [6.65, 3.176, 16.795]]}, "structure_relaxed_in_r2scan": {"lattice_angstrom": [[7.553, 0.0, 0.0], [0.0, 7.553, 0.0], [-3.229, -1.643, 30.553]], "species": ["Si", "Si", "Er", "Er", "Er", "Si", "Si", "Er", "Si", "Er", "Er", "Si", "Si", "C", "C", "C", "C", "C", "C", "C", "C", "C", "C", "C", "C", "C", "C", "C", "C", "C", "C", "C", "C", "C", "C", "C", "C", "C", "C", "C", "C", "C", "C", "C", "C", "C", "C", "C", "C", "C", "C", "C", "C", "C", "C", "C", "C", "C", "C", "C", "C", "C", "C", "C", "C", "C", "C", "C", "C", "C", "C", "C", "C", "C", "C", "C", "C", "C", "C", "C", "C", "C", "C", "C", "C", "C", "C", "C", "C", "C", "C", "C", "C", "C", "C", "C", "C", "C", "C", "C", "C", "C", "C", "C", "C", "C", "C", "C", "C", "C", "C", "C", "C", "C", "C", "C", "C", "C", "C", "C", "C", "C", "C", "C", "C", "C", "C", "C", "C", "C", "C", "C", "C", "C", "C", "C", "C", "C", "C", "C", "C", "C", "C", "C", "C", "C", "C", "C", "C", "C", "C", "C", "C", "C", "C", "C", "C", "C", "C", "C", "C", "C", "C", "C", "C", "C", "C", "C", "C", "C", "C", "C", "C", "C", "C", "C", "C", "C", "C", "C", "C", "C", "C", "C", "C", "C", "C", "C", "C", "C", "C", "C", "C", "Si", "Si", "Si", "Er", "Er", "Er", "Si", "Si", "Si", "Er", "Si", "Er", "Er", "Si", "Si", "Si", "Si", "Si", "Er", "Er", "Er", "Si", "Si", "Si"], "cartesian_positions_angstrom": [[0.127, 0.33, -13.513], [5.538, 2.481, -13.304], [4.853, 7.218, -13.181], [7.334, 4.869, -13.142], [2.382, 2.221, -12.996], [2.078, 6.856, -12.69], [4.409, 4.446, -12.614], [0.036, 0.008, -10.719], [0.056, 3.69, -10.605], [2.472, 5.028, -10.396], [5.086, 2.488, -10.375], [5.174, 6.49, -10.202], [2.326, 1.54, -10.185], [3.813, 6.292, -8.955], [3.801, 3.762, -8.931], [3.715, 1.252, -8.949], [0.828, 6.304, -8.865], [6.665, 6.304, -8.815], [6.736, 3.771, -8.812], [0.818, 3.78, -8.807], [6.735, 1.26, -8.851], [0.887, 1.259, -8.792], [3.782, 5.023, -8.103], [3.756, -0.001, -8.108], [3.783, 2.521, -8.084], [1.158, 5.055, -8.013], [6.38, 5.038, -8.012], [6.401, 2.505, -8.006], [1.167, 7.542, -7.99], [6.384, 0.016, -7.984], [1.171, 2.526, -7.984], [5.067, 5.024, -7.181], [2.494, 5.039, -7.177], [5.051, 0.01, -7.175], [2.492, 7.547, -7.177], [2.489, 2.518, -7.167], [5.065, 2.515, -7.168], [7.547, 5.04, -7.02], [0.0, 7.554, -7.012], [0.005, 2.515, -7.005], [2.501, 6.297, -6.273], [5.043, 6.292, -6.275], [5.049, 1.261, -6.267], [2.512, 3.776, -6.272], [5.046, 3.776, -6.266], [2.508, 1.256, -6.261], [7.554, 6.295, -6.166], [-0.001, 3.779, -6.164], [-0.004, 1.258, -6.157], [3.771, 6.295, -5.382], [3.781, 1.255, -5.373], [3.775, 3.779, -5.37], [6.283, 3.778, -5.322], [6.284, 6.293, -5.328], [1.27, 6.29, -5.321], [6.282, 1.259, -5.316], [1.267, 1.259, -5.32], [1.273, 3.779, -5.327], [3.776, 2.515, -4.471], [3.776, 7.55, -4.47], [3.778, 5.042, -4.471], [6.282, 7.55, -4.441], [1.271, 2.52, -4.442], [1.271, 7.553, -4.441], [6.283, 2.52, -4.439], [6.282, 5.037, -4.442], [1.27, 5.033, -4.44], [0.0, 0.0, -3.561], [0.0, 2.518, -3.561], [0.0, 5.036, -3.561], [2.518, 0.0, -3.561], [2.518, 2.518, -3.561], [2.518, 5.036, -3.561], [5.036, 0.0, -3.561], [5.036, 2.518, -3.561], [5.036, 5.036, -3.561], [0.0, 1.259, -2.67], [0.0, 3.777, -2.67], [0.0, 6.294, -2.67], [2.518, 1.259, -2.67], [2.518, 3.777, -2.67], [2.518, 6.294, -2.67], [5.036, 1.259, -2.67], [5.036, 3.777, -2.67], [5.036, 6.294, -2.67], [1.259, 6.294, -1.78], [1.259, 1.259, -1.78], [1.259, 3.777, -1.78], [3.777, 6.294, -1.78], [3.777, 1.259, -1.78], [3.777, 3.777, -1.78], [6.294, 6.294, -1.78], [6.294, 1.259, -1.78], [6.294, 3.777, -1.78], [1.259, 7.553, -0.89], [1.259, 2.518, -0.89], [1.259, 5.036, -0.89], [3.777, 7.553, -0.89], [3.777, 2.518, -0.89], [3.777, 5.036, -0.89], [6.294, 7.553, -0.89], [6.294, 2.518, -0.89], [6.294, 5.036, -0.89], [2.518, 5.036, 0.0], [2.518, 0.0, 0.0], [2.518, 2.518, 0.0], [5.036, 5.036, 0.0], [5.036, 0.0, 0.0], [5.036, 2.518, 0.0], [7.553, 5.036, 0.0], [7.553, 0.0, 0.0], [7.553, 2.518, 0.0], [2.518, 6.294, 0.89], [2.518, 1.259, 0.89], [2.518, 3.777, 0.89], [5.036, 6.294, 0.89], [5.036, 1.259, 0.89], [5.036, 3.777, 0.89], [7.553, 6.294, 0.89], [7.553, 1.259, 0.89], [7.553, 3.777, 0.89], [3.777, 3.777, 1.78], [3.777, 6.294, 1.78], [3.777, 1.259, 1.78], [6.294, 3.777, 1.78], [6.294, 6.294, 1.78], [6.294, 1.259, 1.78], [1.259, 3.777, 1.78], [1.259, 6.294, 1.78], [1.259, 1.259, 1.78], [3.777, 5.036, 2.67], [3.777, 7.553, 2.67], [3.777, 2.518, 2.67], [6.294, 5.036, 2.67], [6.294, 7.553, 2.67], [6.294, 2.518, 2.67], [1.259, 5.036, 2.67], [1.259, 7.553, 2.67], [1.259, 2.518, 2.67], [5.036, 2.518, 3.561], [5.036, 5.036, 3.561], [5.036, 0.0, 3.561], [7.553, 2.518, 3.561], [7.553, 5.036, 3.561], [7.553, 0.0, 3.561], [2.518, 2.518, 3.561], [2.518, 5.036, 3.561], [2.518, 0.0, 3.561], [0.001, 1.258, 4.452], [0.005, 3.764, 4.445], [7.55, 6.31, 4.45], [5.036, 3.774, 4.45], [5.031, 1.269, 4.45], [5.041, 6.286, 4.449], [2.522, 1.253, 4.456], [2.52, 6.291, 4.445], [2.518, 3.786, 4.449], [6.288, 1.278, 5.343], [6.3, 3.758, 5.338], [6.296, 6.3, 5.34], [1.26, 6.314, 5.336], [1.26, 1.235, 5.342], [1.259, 3.777, 5.338], [3.78, 1.261, 5.348], [3.78, 6.272, 5.336], [3.776, 3.792, 5.338], [6.283, 0.058, 6.223], [6.292, 2.513, 6.284], [6.316, 4.996, 6.192], [1.268, 2.471, 6.2], [1.248, 5.088, 6.211], [1.263, 7.541, 6.278], [3.782, 5.019, 6.263], [3.788, -0.048, 6.204], [3.756, 2.576, 6.221], [7.623, 2.496, 7.148], [5.019, 0.006, 7.123], [7.542, 5.05, 7.122], [7.496, 7.564, 7.169], [5.117, 5.017, 7.118], [4.955, 2.53, 7.175], [2.461, 5.038, 7.148], [2.497, 2.522, 7.122], [2.591, 7.52, 7.149], [5.402, 6.289, 7.924], [7.604, 1.28, 8.066], [0.36, 3.78, 7.936], [7.144, 6.301, 7.992], [4.619, 1.257, 7.998], [2.11, 3.779, 7.985], [5.09, 3.827, 8.066], [2.868, 1.246, 7.94], [2.596, 6.283, 8.042], [4.032, 5.696, 9.225], [6.536, 3.359, 9.311], [1.474, 0.887, 9.341], [3.679, 2.749, 9.649], [1.169, 5.332, 9.64], [6.192, 0.26, 9.653], [6.38, 5.326, 11.318], [1.253, 2.662, 11.161], [3.922, 0.366, 11.509], [6.169, 2.626, 12.212], [0.786, 4.668, 12.484], [3.698, 5.168, 12.319], [1.122, 0.123, 12.349], [5.88, 7.299, 12.639], [3.217, 2.35, 12.576], [1.667, 5.755, 14.36], [6.633, 1.141, 14.587], [4.637, 3.08, 14.536], [3.827, 0.319, 14.666], [1.507, 2.921, 14.892], [6.437, 5.485, 14.836], [3.604, 5.008, 15.259], [1.008, 7.677, 15.391], [6.763, 3.192, 16.523]]}}], "notes_on_the_results": {"notes": ["the search could add or remove atoms at the chemical potentials given, as if from a reservoir, and the interface energy includes what that gained; had the two crystals been their only source, with pure elements left over, the same cells would give 3.82 J/m², or less if those elements reacted in turn"]}, "run_times": ["structure search with the learned potential PET-MAD (217 atoms): 1,322 s on 16 vCPUs (AMD EPYC).", "r²SCAN relaxation in our DFT code (217 atoms): 395 s on 16 vCPUs (AMD EPYC).", "r²SCAN single point in our DFT code (217 atoms): 315 s on 16 vCPUs (AMD EPYC)."]}